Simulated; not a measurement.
{"formula": "RbAgPo", "space_group": "P6_3/mmc", "property": "refractive index and optical absorption", "method": {"name": "r²SCAN+rVV10 by independent particles, moved to HSE06's gap, without excitons, local fields, phonons or spin–orbit coupling", "program": "dft"}, "notes": ["The remaining notes are on the crystal's structure and ground state.", "Nearly all the compounds of Po from which the hull is built are copies of like elements' compounds, so a missing competing phase is likelier than usual.", "Without spin–orbit coupling, the gap in r²SCAN+rVV10 of a compound of Pb, Bi or Po can be far wider than the real one, as it is in PbTe and Bi₂Te₃.", "With spin–orbit coupling a gap in r²SCAN+rVV10 is usually too narrow, so it needn't be nearer the real one than the gap without."], "caution": "Some of these results are doubtful; see the notes after them.", "structure": {"cell": {"a": 4.934, "c": 10.132}, "sites": [["Rb", "2a", 0, 0, 0], ["Ag", "2c", "1/3", "2/3", 0.25], ["Po", "2d", "1/3", "2/3", 0.75]], "relaxed_in": "r²SCAN+rVV10", "starting_structure": "a guess, made by putting other elements into another crystal's structure, with its cell estimated from like compounds, by learned potentials and a fit to DFT's volumes"}, "values": {"refractive_index_at_589_nm": null, "onset_of_direct_absorption_at_1_per_μm_eV": null}, "ground_state": {"method": "r²SCAN+rVV10", "program": "dft", "energy_above_hull_meV_per_atom": 2, "magnetic_order": "none"}, "notes_on_the_results": {"notes": ["The unshifted direct gap is under 0.15 eV. The dipoles grow as one over that gap, and a shift doesn't shrink them, so the absorption near the edge can be far too high. So none of the figures in these notes is given as a value.", "Optical spectrum by independent particles, in the DFT code with r²SCAN+rVV10, without excitons, local fields, phonons or spin–orbit coupling. Every transition is moved up by 0.36 eV, which makes the least direct gap 0.46 eV, as in HSE06. That is also its band gap.", "The transition across r²SCAN+rVV10's least direct gap, at Γ, is allowed: its Kane energy 2|p|²/m is 7.41 eV, as a mean over polarisations (11 across c and 0.00 along c). That is summed over the 2 transitions within about 0.03 eV of the lowest.", "Averaged over polarisations, absorption reaches 1 per μm (10⁴ cm⁻¹) at 0.46 eV, which is at the band gap of 0.46 eV, and 10 per μm at 1.35 eV. At 589 nm (2.10 eV) it is 14 per μm.", "Some polarisation reaches 1 per μm at 0.46 eV, and at 2.09 eV all of them do, a spread of 1.63 eV. By axis, it is first reached at 0.46 eV across c and 2.09 eV along c.", "Up to 7 eV, the mean ε₂, smoothed by 0.1 eV, has peaks of 5.0 at 1.5 eV, 12 at 4.0 eV and 5.2 at 5.8 eV.", "With the ions held, the mean permittivity is 10.09 in the static limit, for a long-wave index of 3.18 and a birefringence of 1.366. At 589 nm the mean refractive index is 2.50 (2.61 across c and 2.36 along c), with a birefringence of 0.252. That photon's energy lies above the direct gap, so the index there is the real part of a complex one, and can change fast with the wavelength. The mean index rises by 0.0598 from 656 to 486 nm, for an Abbe number of 25.1, which doesn't count, since the crystal absorbs at or near those wavelengths.", "Sunlight (AM1.5G) offers 66.8 mA/cm² above the band gap of 0.46 eV, of which a film 500 nm thick on a mirror, with no reflection at its front, absorbs 66.6. With only the radiative loss of a perfect absorber with that gap, the film's efficiency would be 12.7%.", "The shift exceeds the gap that it corrects, so the strength of the absorption near the edge is uncertain. With Po, spin–orbit coupling could lower the edge by anything from almost nothing to about 1.2 eV, and no value from this spectrum is corrected for that. If p, d or f levels of Po form a band edge, spin–orbit coupling mixes them, which can shrink the spread between polarisations."], "on_the_method": {"known_error": "Our tests don't cover a spectrum that fails its checks."}}, "run_times": {"this_property": ["HSE06 single point with band energies, 2 runs (6 atoms, 108 k-points): 23 s (bands at 1 k-point) and 67 s (bands at 3 k-points) on 16 vCPUs (Intel Xeon).", "r²SCAN+rVV10 single point with independent-particle optics, 2 runs (6 atoms, 196 k-points): 21 s (1 k-point for the optics, 9 empty bands) and 11 min (37 empty bands, k·p interpolation between the k-points) on 4 vCPUs (Intel Xeon).", "Together these used 69 vCPU-minutes."]}}